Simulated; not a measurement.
{"formula": "Cs2PuCl4", "space_group": "I4/mmm", "property": "band gap", "method": {"name": "HSE06, without phonons or spin–orbit coupling", "program": "dft", "known_error": "We have no test on such magnets, and in our tests on four magnetic dioxides of actinides HSE06 missed the measured gap by 0.3 eV on average."}, "notes": ["HSE06 with spin–orbit coupling isn't set up here for magnets.", "Spin–orbit coupling, which is left out, splits a partly filled f shell, and may change this gap markedly.", "The remaining notes are on the crystal's structure and ground state.", "A partly filled 5f shell has several states in r²SCAN, and a calculation can end in one that is up to 0.1 eV per atom above the lowest, with another gap and another ranking of the magnetic orders. In our tests, r²SCAN's volumes for metals with moments on plutonium ran from 6% too small to 10% too large. In our tests, r²SCAN put plutonium's dihalides, Pu₂Cl₅ and Pu₂Br₅ 50 to 150 meV per atom below mixtures of the metal and the trihalide. That is doubtful, since a study of the phase diagram of Pu and PuCl₃ found no lower chloride (Los Alamos report LADC-5728).", "The ground state's moments on plutonium are the spins alone, without the orbital moments that spin–orbit coupling brings. The real moments on plutonium, and their order, may be quite different, and in many such metals they vanish.", "DFT can miss strong correlation in the 5f bands of plutonium, so the real states at the Fermi level may be quite different.", "Without a U, r²SCAN+rVV10 can turn an insulating oxide or halide with moments into a metal.", "r²SCAN+rVV10 can give a metal moments that are too large, or that the real one lacks, and can choose the wrong order."], "caution": "Some of these results are doubtful; see the notes after them.", "structure": {"cell": {"a": 5.535, "c": 17.112}, "sites": [["Cs", "4e", 0, 0, 0.3616], ["Pu", "2a", 0, 0, 0], ["Cl", "4c", 0, 0.5, 0], ["Cl", "4e", 0, 0, 0.1642]], "relaxed_in": "r²SCAN+rVV10", "starting_structure": "a calculated one from the Alexandria database"}, "values": {"band_gap_eV": 0.88, "gap_type": "direct", "valence_top_at": "Γ", "conduction_bottom_at": "Γ", "least_direct_gap_eV": 0.88, "band_gap_with_spin_orbit_eV": null}, "ground_state": {"method": "r²SCAN+rVV10", "program": "dft", "energy_above_hull_meV_per_atom": 43, "band_gap_eV": 0.0, "band_gap_with_spin_orbit_eV": 0.0, "magnetic_order": "ferromagnetic", "kind_of_order_is_decided_in_this_method": false}, "notes_on_the_results": {"notes": ["Both edges belong to the majority spin.", "HSE06's state is the lower of two that were found with the d or f orbitals filled differently, by 3 meV per atom.", "The structure was relaxed as a metal's, since r²SCAN+rVV10 leaves it no gap.", "The remaining notes are on the crystal's structure and ground state.", "The magnetic order is undecided, since the lowest states are too close to rank with confidence.", "Spin–orbit coupling takes the ground state's density of states at the Fermi level from 0.08 to 0.47 per eV per atom."]}, "run_times": {"this_property": ["HSE06 single point with band energies (7 atoms, 75 k-points, bands at 8 k-points, spin-polarised): 7.6 min on 16 vCPUs (Intel Xeon).", "HSE06 single point with band energies, 2 runs (7 atoms, 75 k-points, spin-polarised): 8.6 min (bands at 7 k-points) and 12 min (bands at 8 k-points) on 32 vCPUs (Intel Xeon).", "PBEsol+U single point, 2 runs (7 atoms, 9 k-points, spin-polarised): 8 s each on 4 vCPUs (Intel Xeon).", "PBEsol+U search for the lowest filling of the orbitals (7 atoms, 9 k-points, spin-polarised, light settings): 69 s on 4 vCPUs (Intel Xeon).", "Together these used 13 vCPU-hours."]}}